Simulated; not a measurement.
{"fragment": "cyclo[C(CH3)(Si)CHCHCHCH]", "formula": "SiC6H7", "face": "ScSi(010)", "about": "Part of a network of reactions for the thermal atomic layer deposition of ScSi on itself. The slab was cut from the crystal at rev-vdW-DF2's lattice (a = 3.975, b = 9.870, c = 3.658 Å), and is 7.6 Å thick, with its lowest 50% of atoms held and Sc and Si outermost. In rev-vdW-DF2 it had the lowest surface energy of 26 endings of 9 low-index faces that aren't polar, each in its smallest cell, at chemical potentials midway between those of the film's equilibria with its two neighbouring solids. In rev-vdW-DF2's tests of this slab with Cl, CO and an adatom, a finer k-mesh than the energies' moved an energy of adsorption by up to 0.01 eV (0.6%), a wider cell (where the site was the same) by 0.007 eV (0.3%), and more held layers by 0.02 eV (1.1%), where the percentages are of those energies' mean size. Its low work function can bring the program's warning of density in the vacuum, but 7.5 Å more vacuum moved the energies of HN(CH₃)₂, CH₃ and Br by at most 0.001 eV (0.1% of their binding).", "method": "Plane-wave PAW DFT. rev-vdW-DF2 made the structures and vibrations, from starts that learned potentials proposed, and r²SCAN+rVV10, optB88-vdW and RPBE are single points on those structures. optB88-vdW is close kin to rev-vdW-DF2, so their agreement shows little, and RPBE has no dispersion, so it binds large fragments too weakly. A star marks what is adsorbed. Each fragment is alone in its cell on a clean face, where a film that grows is crowded and rough. Energies are electronic, with no zero-point energy unless they say so. The slab is Sc32Si32, with its lowest 32 atoms held, in a cell of 1.16 nm² by 25 Å, with a dipole correction. Its k-mesh is 2×2 shifted for structures and 3×3 for energies, which are extrapolated from a Gaussian smearing of 0.2 eV. Each energy had a search for lower electronic states. rev-vdW-DF2's also tested for a magnet, and the other methods have spin only where it found one. Free molecules and solids were relaxed in rev-vdW-DF2 too, in cells and meshes of their own, and each method has one cutoff for them and the slab. Atoms count as bonded within 1.22 times the sum of their covalent radii plus 0.1 Å, and hollows of different stacking aren't told apart. Wavenumbers are with the slab held still, so by the reduced mass the stretch of a bond to one of its atoms is too low, by up to about half where that atom is much the lighter.", "search": "The learned potential PET-MAD relaxed 112 starts, which were made by docking it at random sites. It then tried 96 changes to the lowest. Another learned potential relaxed 144 more starts. DFT relaxed 5 of the proposed structures.", "known_errors": ["Against 9 binding energies of H, O and small molecules on Ru, Rh and Ir, derived from measurements, the mean absolute error was 0.33 eV (29% of the mean size) in rev-vdW-DF2, 0.49 (43%) in r²SCAN+rVV10, 0.33 (29%) in optB88-vdW and 0.29 (25%) in RPBE. In rev-vdW-DF2, all of them were too strong. RPBE's error is mostly that of NH₃ and two alkanes, which it binds too weakly or not at all. In rev-vdW-DF2, 7 differences between them of over 0.2 eV (0.61 on average) were 25% off, and 100% had the right sign. So rev-vdW-DF2 missed our pass mark (0.2 eV and 25%, with differences under 50% off and 85% right in sign). Trends between faces are barely tested. No measured case had a halogen, a precursor or a large ligand, or was on Mo or a compound.", "A random 75 early fragments were searched again, about three times as hard and from another seed. In rev-vdW-DF2 that found a state over 0.1 eV lower (3% of a mean formation energy) in 6 of them, by at most 0.8 eV. The larger ones among them had had about 50 to 65 starts on PET-MAD, where later ones have 112."], "first_starts_that_became_something_else_on_PET-MAD": {"(MeCp)* + Si*": 28, "[CH3][C]12[CH][CH][CH]3[CH]1[Si]32*": 15, "[CH3][C]12[CH]3[CH][CH][CH]1[Si]32*": 4, "cyclo[C(CH3)CH(Si)CHCHCH]*": 3, "others": 5}, "formation_energy_eV": {"reaction": "6 CH4(g) + SiH4(g) → cyclo[C(CH3)(Si)CHCHCHCH]* + 10.5 H2(g)", "rev-vdW-DF2": 5.29, "r²SCAN+rVV10": 6.16, "optB88-vdW": 5.25, "RPBE": 7.19, "range": "1.94 eV, 32% of their mean size (0.91 eV without RPBE)", "signs": "agree"}, "in_rev-vdW-DF2": {"bonded": "Si to 2 Sc and 1 Si; C to 1 Sc (×2)", "bonds_to_the_slab_Å": {"Si6–Si(s)": [2.32], "Si6–Sc(s)": [2.73, 2.73], "C7–Sc(s)": [2.8], "C13–Sc(s)": [2.79]}, "own_bonds_Å": {"C1–C5": 1.54, "C5–Si6": 2.01, "C5–C7": 1.49, "C7–C9": 1.38, "C9–C11": 1.46, "C5–C13": 1.49, "C11–C13": 1.38}, "bader_charge_e": -0.97, "bader_charges_e": {"C1": 0.03, "C5": -0.46, "Si6": -0.11, "C7": -0.15, "C9": -0.11, "C11": -0.11, "C13": -0.15}, "work_function_eV": {"clean": 2.93, "with_it": 3.07}, "d_band_centre_of_the_bonded_atoms_when_clean_eV": 1.38, "largest_move_of_a_slab_atom_Å": 0.22, "wavenumbers_cm-1": "59 63 68 134 159 169 196 217 255 284 318 415 550 578 688 691 750 798 827 835 850 942 981 1023 1033 1045 1137 1182 1265 1340 1353 1420 1435 1438 1480 2920 2990 3006 3075 3078 3101 3112", "poses_and_their_eV_above_it_on_the_structures_mesh": [["Si to 2 Sc and 1 Si; C to 1 Sc (×2)", 0.0], ["Si to 3 Sc and 1 Si; C to 2 Sc; C to 1 Sc (×3)", 0.07], ["Si to 2 Sc and 1 Si; C to 1 Sc (×2)", 0.1]], "structure_Å": "C1 0.00 0.00 4.33; H2 -0.12 -1.09 4.39; H3 -0.50 0.46 5.20; H4 1.08 0.22 4.39; C5 -0.60 0.54 3.02; Si6 0.45 -0.42 1.59; C7 -2.05 0.30 2.85; H8 -2.51 -0.68 3.01; C9 -2.70 1.48 2.60; H10 -3.78 1.61 2.48; C11 -1.72 2.56 2.59; H12 -1.94 3.62 2.48; C13 -0.48 2.01 2.84; H14 0.45 2.56 3.01; Si(s) -0.06 0.04 -0.63; Sc(s) 2.66 0.02 0.06; Sc(s) 0.19 -2.66 0.06; Sc(s) -2.67 0.02 0.13; Sc(s) -0.25 2.65 0.13"}, "doubts": ["Some of these results are doubtful; see the notes after them."], "notes_on_the_results": {"doubts": ["In DFT 1 of its 5 starts didn't stay whole, and the lowest of those became (MeCp)* + Si*, so this minimum may be a high and short-lived one, whose energy is no guide to how strongly the face binds it."]}, "run_times": ["a search for a fragment's poses with the learned potential PET-MAD (78 atoms): 656 s on 16 vCPUs (AMD EPYC).", "relaxations with a learned potential, and not DFT (78 atoms): 30 s on one shared H100.", "rev-vdW-DF2 relaxation of a slab, 6 runs (64 to 78 atoms): 66 to 937 s each on 16 vCPUs (AMD EPYC, Intel Xeon).", "rev-vdW-DF2 single point on a slab, with a search for lower electronic states, 4 runs (64 to 78 atoms): 26 to 690 s each on 16 vCPUs (AMD EPYC, Intel Xeon).", "r²SCAN+rVV10 single point on a slab, with a search for lower electronic states, 2 runs (64 to 78 atoms): 99 to 169 s each on 16 vCPUs (AMD EPYC).", "optB88-vdW single point on a slab, with a search for lower electronic states, 2 runs (64 to 78 atoms): 34 to 57 s each on 16 vCPUs (AMD EPYC).", "RPBE single point on a slab, with a search for lower electronic states, 2 runs (64 to 78 atoms): 27 to 48 s each on 16 vCPUs (AMD EPYC, Intel Xeon).", "rev-vdW-DF2 force constants of an adsorbate by finite differences in the DFT code, 3 runs (78 atoms): 295 to 531 s each on 16 vCPUs (AMD EPYC)."]}